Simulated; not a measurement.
{"formula": "SrMgNiF6", "space_group": "P-31c", "property": "refractive index and optical absorption", "method": {"name": "r²SCAN+U by independent particles, moved to HSE06's gap, without excitons, local fields, phonons or spin–orbit coupling", "program": "dft", "known_error": "We have no test on magnets, and in our tests on 54 other crystals with direct gaps over 1.2 eV, it missed the refractive index measured below the gap by 3% on average."}, "notes": ["In a magnet one shift for all transitions is crude, and those within an ion's own shell, which colour many such crystals, are missing.", "The onsets share the error of HSE06's gap. In our tests on 44 magnetic insulators of 3d metals, HSE06 missed the measured gap, mostly an edge of absorption, by 0.7 eV on average, and was usually too wide.", "The remaining notes are on the crystal's structure and ground state.", "In our tests on five chlorides and bromides, the gap in r²SCAN with a U was up to 1.5 eV too narrow. We have tested no fluoride, whose gap may be several eV too narrow.", "r²SCAN+U can choose the wrong magnetic order, or give one to a crystal that really has none."], "caution": "The crystal's structure or ground state is in some doubt; see the notes after the results.", "values": {"refractive_index_at_long_wavelengths": 1.43, "electronic_permittivity": 2.06, "refractive_index_at_589_nm": 1.44, "birefringence_at_long_wavelengths": 0.004, "birefringence_at_589_nm": 0.004, "abbe_number": 93, "onset_of_direct_absorption_at_1_per_μm_eV": 6.69, "onset_above_band_gap_eV": 0.05, "onset_of_direct_absorption_at_10_per_μm_eV": 8.28, "direct_absorption_at_589_nm_per_μm": 0, "efficiency_of_an_ideal_solar_cell_0.5_μm_thick_by_direct_absorption_percent": 0.0}, "structure": {"cell": {"a": 5.235, "c": 10.438}, "sites": [["Sr", "2b", 0, 0, 0], ["Mg", "2c", "1/3", "2/3", 0.25], ["Ni", "2d", "2/3", "1/3", 0.25], ["F", "12i", 0.0034, 0.3673, 0.1447]], "relaxed_in": "r²SCAN+U (U = 2.4 eV on Ni)", "starting_structure": "a calculated one from the Alexandria database"}, "ground_state": {"method": "r²SCAN+U", "program": "dft", "energy_above_hull_meV_per_atom": 18, "magnetic_order": "ferromagnetic", "kind_of_order_is_decided_in_this_method": false}, "notes_on_the_results": {"notes": ["Every transition is moved up by 1.09 eV, which makes the least direct gap 6.64 eV, as in HSE06. That is also its band gap.", "The transition across r²SCAN+U's least direct gap, at M, is forbidden or nearly so: its Kane energy 2|p|²/m is under 0.01 eV. No transition at that point up to 3.0 eV higher has a mean Kane energy of 1 eV.", "The polarisations' onsets lie close together: their spread, from where one reaches 1 per μm to where all do, is 0.03 eV.", "Up to 14 eV, the mean ε₂, smoothed, has peaks of 0.72 at 8.7 eV, 1.0 at 10.3 eV and 1.4 at 12.8 eV.", "The remaining notes are on the crystal's structure and ground state.", "The magnetic order is undecided, since the lowest states are too close to rank with confidence."]}, "run_times": {"this_property": ["HSE06 single point with band energies (18 atoms, 32 k-points, bands at 1 k-point, spin-polarised): 41 s on 16 vCPUs (AMD EPYC).", "r²SCAN+U single point with independent-particle optics, 2 runs (18 atoms, 196 k-points, spin-polarised): 31 s (1 k-point for the optics, 57 empty bands) and 6.8 min (78 empty bands) on 16 vCPUs (AMD EPYC).", "Together these used 2.1 vCPU-hours."]}}